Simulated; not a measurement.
{"formula": "Sr5Nb4O15", "space_group": "P-3c1", "property": "the electronic and static permittivities, Born charges and optical vibrations at Γ", "method": {"name": "the dielectric response, starting from the crystal as relaxed in PBE+D3", "program": "our DFT code", "run_in": "PBE+D3", "as_run": ["Our DFT code calculated the response to a field and the vibrations at Γ by perturbation theory in PBE+D3, for the relaxed crystal."], "by_quantity": ["birefringence: PBE+D3, of the electrons alone, at long wavelengths; in size", "refractive index: PBE+D3, of the electrons alone, at long wavelengths"], "in_general": "Perturbation theory gives the electronic permittivity and, except in most magnets, the Born charges. Where it can't take the ground state's functional, another stands in. Harmonic vibrations give the ions' part. Against measurements, r²SCAN's electronic permittivity was typically 5% off (HSE06's 2%), at worst 31% high or 66% low, and the top frequency 3%. Across 120 crystals, r²SCAN's static permittivity was typically 4% off below 20, and 21% above. Our DFT code gives the electrons' response and force constants. A repeat uses VASP. Our own scripts take slopes where runs give only forces or Berry phases, impose symmetry and sum rules, find the modes, and apply Gonze and Lee's formulas."}, "notes": ["Our DFT code calculated the response to a field and the vibrations at Γ by perturbation theory in PBE+D3, for the relaxed crystal."], "values": {"electronic_permittivity": 4.87, "static_permittivity": 71.2, "refractive_index": 2.206, "birefringence": 0.151, "lowest_optical_vibration_at_Γ_in_cm⁻¹": 40, "highest_vibration_at_Γ_without_the_longitudinal_shift_in_cm⁻¹": 828, "highest_vibration_at_Γ_with_the_longitudinal_shift_in_cm⁻¹": 828}, "structure": {"cell": {"a": 5.673, "c": 22.942}, "sites": [["Sr", "2a", 0, 0, 0.25], ["Sr", "4d", "1/3", "2/3", 0.0298], ["Sr", "4d", "1/3", "2/3", 0.3585], ["Nb", "4c", 0, 0, 0.0905], ["Nb", "4d", "1/3", "2/3", 0.1972], ["O", "6f", 0.4541, 0, 0.25], ["O", "12g", 0.0996, 0.3328, 0.4446], ["O", "12g", 0.1167, 0.3317, 0.6538]], "relaxed_in": "PBE+D3", "starting_structure": "a measured one from the Crystallography Open Database"}, "notes_on_the_results": {"notes": ["Electronic permittivity ε∞, with the ions held: 5.09 in the plane of a and b and 4.43 along c, with a mean of 4.87. Well below the gap and above the vibrations, the mean gives a refractive index of 2.206, and the birefringence is 0.151, with the lower index for a field along c.", "Born charges in e, as means over directions, with their range over an element's sites: Sr +2.39 to +2.99, Nb +5.90 to +7.31, O −2.97 to −2.38.", "Static permittivity, with the ions free and the cell held: 95.0 in the plane of a and b and 23.5 along c, with a mean of 71.2. Of the 66.3 that the ions add to the mean, 24.0 comes from the vibration at 64 cm⁻¹ (kinetic energy 54% O, 32% Sr and 13% Nb), 10.2 from that at 49 cm⁻¹ (39% O, 39% Sr and 22% Nb) and 9.44 from that at 131 cm⁻¹ (60% Sr and 38% O). The polar vibrations' mean frequency, weighted by what each adds and taken over inverse squares, is 74 cm⁻¹.", "Optical vibrations at Γ, without the longitudinal shift, run from 40 to 828 cm⁻¹, and number 141. The lowest one's kinetic energy is 34% O, 33% Nb and 32% Sr, and the highest one's 99% O. With the field that a long polar wave brings, the highest frequency in any direction is 828 cm⁻¹."]}, "run_times": {"this_calculation": ["Our DFT code, PBE+D3 DFPT Γ-point phonons, permittivity and Born charges with their ground state (48 atoms, 16 k-points, 128-point k-mesh for the field's response in a reduced basis): 31 min on 16 vCPUs (Intel Xeon)."]}}